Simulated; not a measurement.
{"material": "A free film of non-polar orthorhombic (Pbcn) HfO2 with (111) faces, 5 layers of cations thick, at its crystal's own lattice, with 2 × (H2O taken up) on each face of the cell", "series": ["A free film of HfO2 with faces that come from the fluorite cube's {111}, 5 layers of cations thick, at its crystal's own lattice, with 2 × (H2O taken up) on each face of the cell. What changes is the phase and its face.", "A free film of non-polar orthorhombic (Pbcn) HfO2 with (111) faces, 5 layers of cations thick, at its crystal's own lattice, with both faces ended alike. What changes is the ending.", "A free film of a compound in the phase non-polar orthorhombic (Pbcn) with (111) faces, 5 layers of cations thick, at its crystal's own lattice, with 2 × (H2O taken up) on each face of the cell. What changes is the compound.", "A free film of non-polar orthorhombic (Pbcn) HfO2 with (111) faces, 5 layers of cations thick, at its crystal's own lattice, with n × (H2O taken up) on each face of the cell. What changes is the number n."], "method": "Plane-wave PAW DFT in VASP 6.6.1, with static nuclei and a 600 eV cutoff, on a neutral periodic film of Hf20O44H8 with 14 Å of vacuum and a dipole correction. It was cut from the crystal's r²SCAN+rVV10 structure (indexed on a cell of 4.899, 5.708 and 5.204 Å at 90.0°, 90.0° and 90.0°), with a face of 7.148 × 7.523 Å at 116.5°. Energies are on a 1×2 k-mesh that is shifted off Γ. Levels are on a 2×2 one with Γ, which can miss a band's edge, and so are HSE06's energies, as differences from r²SCAN+rVV10's. One-shot HSE06 is HSE06's energy and levels on r²SCAN+rVV10's orbitals, without self-consistency. There is no vibrational energy, substrate or electrode. The learned potential PET-MAD, with an electrostatic term of ours, relaxed 559 arrangements of a face on 1 cut of the crystal, with the inside held, and then 48 whole films. It also relaxed 1 start made from the forms that like films take at another thickness or strain, in a smaller cell or in a like compound. With steps from PET-MAD, r²SCAN+rVV10 relaxed 7 structures, and this is the lowest that keeps the phase. The others ended +0.08, +0.10, +0.15, +0.18, +0.20 and -1.04 eV from it. No larger cell was searched, and no other phase unless this film or a like one fell into it. Every atom was free, with no symmetry. The other functionals' values are single points on that structure and on its crystal's. By our own marks, a film keeps its phase if at most a twentieth of its middle layers' bonds break, as few are new, and as vectors they lie within 0.35 Å of the crystal's on average. A bond that moves by over 1.2 Å counts as broken.", "known_errors": ["r²SCAN+rVV10's adsorption energies of water, with no vibrations, against 10 heats measured on oxides' powders: 39% off on average (our mark is 25%), and 10 are too large in size; the changes between them are 59% off (mark 50%), and 26 of 33 go the right way. This missed our marks.", "r²SCAN+rVV10's adsorption energies of water and ammonia, with no vibrations, against 6 from thermal desorption off single faces of TiO2 and MgO: 24% off on average (our mark is 25%), and 5 are too large in size; the changes between them are 40% off (mark 50%), and 6 of 6 go the right way. This met our marks.", "r²SCAN+rVV10's surface energies with water, against 7 measured on powders: 62% off on average (our mark is 25%), and 0 are too large in size; the changes between them are 92% off (mark 50%), and 13 of 17 go the right way. This missed our marks.", "The crystals' ionisation energies in HSE06, one-shot or self-consistent, against 9 from photoemission on oxides and GaN: 7% off on average (our mark is 10%), and 3 are too large in size; the changes between them are 71% off (mark 50%), and 24 of 27 go the right way. This missed our marks.", "A search with twice the effort, from another seed, found a lower form, by over 0.02 J/m², in 3 of 34 films with an ending or moved ions that keep their phase. The largest gain was 0.09 J/m², or 8% of their mean surface energy.", "The records give the forms so found, but a film with no such start may have missed as much.", "With hydrogen on the faces, the levels depend on which of several nearly tied arrangements is lowest. In 33 of our first 94 watered films with several forms, those within 0.1 eV of each other differed by over 0.5 eV in the vacuum's step, and by up to 1.9 eV, or 30% of an ionisation energy.", "In PBEsol, Quantum ESPRESSO's energies for each area differ from VASP's by 1.1% on average, in 82 of our bare films.", "On average over the 348 of our bare HfO2 films that had both, one-shot HSE06 differs from self-consistent HSE06 by 0.3% in the energy for each area, +0.05 eV (+0.6%) in the ionisation energy and +0.13 eV (+2.5%) in the gap.", "Another code, our DFT code, with its own PAW files, puts the polar, antipolar and tetragonal crystals' r²SCAN+rVV10 energies over the monoclinic's within 2.1 meV per cation of VASP's, and within 3.5%."], "doubts": ["Some of these results are doubtful; see the notes after them."], "thickness_at_the_crystal's_density_nm": 1.51, "r²SCAN+rVV10_phase": "Of the 42 bonds that its middle has as cut, it has broken 0, and it has made 0 new. As vectors they lie 0.02 Å from the crystal's. The coordination there is 5.9. So it keeps its phase. It is only metastable, as another film that was found lies 1.04 eV a cell (52 meV per cation) lower in r²SCAN+rVV10, at the same lattice. Of the 42 bonds that that one's middle has as cut, it has broken 0, and it has made 6 new. As vectors they lie 0.53 Å from the crystal's. The coordination there is 6.7. So it has left its phase, as it was cut. Of the compound's crystals that we calculated, each turned and strained to fit, the nearest to its middle is monoclinic (P2₁/c), with the atoms a root-mean-square 0.03 Å off, and the next is non-polar orthorhombic (Pbcn), at 0.43 Å.", "energies": {"about": "The film's energy over that of its crystal and the gases, for the area of its two faces, so it's their mean. The cell takes up 4 H2O, as free molecules at 0 K.", "surface_energy_J_per_m2": {"r²SCAN+rVV10": 0.366, "r²SCAN": 0.246, "PBEsol": 0.153, "LDA": 0.079, "one-shot HSE06": 0.246, "spread_as_percent_of_the_main_value": 78}, "the_compound's_usual_phase": "monoclinic (P2₁/c)", "the_film's_energy_over_that_phase's_crystal_and_the_gases_meV_per_cation": {"r²SCAN+rVV10": 230.2, "r²SCAN": 166.7, "PBEsol": 179.0, "LDA": 208.5, "one-shot HSE06": 139.3}, "its_own_crystal's_part_of_that_meV_per_cation": {"r²SCAN+rVV10": 120.4, "r²SCAN": 92.7, "PBEsol": 133.1, "LDA": 184.9, "one-shot HSE06": 65.4}, "coverage": "4.16 × (H2O taken up) per nm²", "energy_of_the_change_from_the_bare_film_eV": {"for": "each (H2O taken up)", "r²SCAN+rVV10": -2.014, "r²SCAN": -1.864, "PBEsol": -1.83, "LDA": -2.242, "one-shot HSE06": -1.665, "methods_agree_on_the_sign": "yes"}}, "r²SCAN+rVV10_stress": {"about": "The film's stress beyond its crystal's, as the mean of its two faces. It's positive where a face would shrink, and x is along the cell's first axis.", "surface_stress_N_per_m": {"xx": 1.46, "yy": 0.81, "xy": -0.69}}, "levels_eV": {"the_top's_vacuum_over_the_bottom's": {"r²SCAN+rVV10": 0.0, "r²SCAN": 0.0, "PBEsol": 0.0, "LDA": 0.0}, "about_the_edges": "Against the vacuum beside each face. The film's own edges are its last filled and first empty levels, wherever in the film they lie. The crystal's edges are those of the bulk, placed by the mean potential at the middle layers' cations, so they leave out surface states and confinement.", "the_film's_own_edges": {"r²SCAN+rVV10": {"top": {"ionisation_energy": 7.57, "electron_affinity": 2.35}, "bottom": {"ionisation_energy": 7.57, "electron_affinity": 2.35}, "gap": 5.22}, "one-shot HSE06": {"top": {"ionisation_energy": 8.34, "electron_affinity": 1.88}, "bottom": {"ionisation_energy": 8.34, "electron_affinity": 1.88}, "gap": 6.45}}, "the_crystal's_edges": {"r²SCAN+rVV10": {"top": {"ionisation_energy": 7.76, "electron_affinity": 2.37}, "bottom": {"ionisation_energy": 7.76, "electron_affinity": 2.38}, "gap": 5.39}, "one-shot HSE06": {"top": {"ionisation_energy": 8.5, "electron_affinity": 1.9}, "bottom": {"ionisation_energy": 8.5, "electron_affinity": 1.9}, "gap": 6.59}}, "change_in_the_crystal's_ionisation_energy_from_the_bare_film_as_the_faces'_mean": {"r²SCAN+rVV10": -0.11, "one-shot HSE06": -0.1, "methods_agree_on_the_sign": "yes"}}, "r²SCAN+rVV10_structure": {"about": "Coordinations are Hoppe's effective ones, with their weighted bond lengths. An anion's charge is Bader's, with its hydrogens'. A face's anions are those down to 1.2 Å under its outer layer of cations.", "space_group_within_0.05_A": "P-1", "its_cut_leaves_two_like_faces": true, "the_crystal": {"coordination": 5.9, "bond_A": 2.081, "bader_charge_e": 2.67, "anions": ["8 O on 3 cations at 2.09 Å, -1.33 e"]}, "layers_of_cations_from_the_top": {"coordination": [5.5, 5.9, 5.9, 5.9, 5.5], "bond_A": [2.074, 2.081, 2.08, 2.081, 2.074], "bader_charge_e": [2.65, 2.67, 2.67, 2.67, 2.65]}, "spacings_between_them_A": [3.04, 3.029, 3.029, 3.041], "their_changes_from_the_crystal's_percent": [0.5, 0.1, 0.1, 0.5], "each_face's_anions_and_any_foreign_ones_inside": {"top": ["2 O on 2 cations at 1.99 Å, -1.29 e", "4 O on 3 cations at 2.11 Å, -1.34 e", "1 OH on 1 cation at 2.02 Å, -0.67 e", "1 OH on 2 cations at 2.13 Å, -0.67 e", "1 OH2 on 1 cation at 2.21 Å, +0.01 e"], "bottom": ["2 O on 2 cations at 1.99 Å, -1.29 e", "4 O on 3 cations at 2.11 Å, -1.34 e", "1 OH on 1 cation at 2.02 Å, -0.67 e", "1 OH on 2 cations at 2.13 Å, -0.67 e", "1 OH2 on 1 cation at 2.21 Å, +0.01 e"]}, "cell_A": [[7.148, 0.0, 0.0], [-3.358, 6.731, 0.0], [0.0, 0.0, 30.6]], "fractional_positions": {"H": "0.8551 0.7846 0.7707; 0.5135 0.0431 0.7546; 0.9228 0.6185 0.7544; 0.8191 0.0239 0.7531; 0.5742 0.3250 0.2469; 0.4704 0.7305 0.2456; 0.8797 0.3059 0.2455; 0.5381 0.5644 0.2293", "O": "0.9769 0.7602 0.7647; 0.6843 0.9048 0.7532; 0.4396 0.1081 0.7397; 0.0780 0.1536 0.7282; 0.8772 0.4295 0.7237; 0.4643 0.4995 0.7049; 0.2746 0.7319 0.7014; 0.8661 0.7921 0.6742; 0.6910 0.0931 0.6676; 0.3149 0.1224 0.6575; 0.0968 0.3856 0.6388; 0.7158 0.4176 0.6293; 0.5356 0.7204 0.6235; 0.1250 0.7763 0.6032; 0.9423 0.0136 0.5949; 0.5265 0.0680 0.5745; 0.3550 0.3739 0.5688; 0.9723 0.4024 0.5586; 0.7560 0.6671 0.5410; 0.3753 0.6955 0.5292; 0.2016 0.0009 0.5244; 0.7871 0.0564 0.5045; 0.6062 0.2927 0.4956; 0.1916 0.3482 0.4756; 0.0179 0.6536 0.4709; 0.6373 0.6820 0.4591; 0.4210 0.9467 0.4414; 0.0383 0.9752 0.4312; 0.8667 0.2812 0.4256; 0.4508 0.3354 0.4051; 0.2682 0.5728 0.3968; 0.8576 0.6287 0.3765; 0.6774 0.9315 0.3707; 0.2964 0.9635 0.3612; 0.0784 0.2267 0.3425; 0.7023 0.2559 0.3324; 0.5270 0.5569 0.3258; 0.1185 0.6169 0.2986; 0.9289 0.8495 0.2951; 0.5160 0.9194 0.2764; 0.3151 0.1952 0.2719; 0.9536 0.2408 0.2603; 0.7090 0.4442 0.2468; 0.4163 0.5887 0.2353", "Hf": "0.1438 0.9367 0.7071; 0.1370 0.4137 0.7025; 0.6058 0.3195 0.6919; 0.5886 0.8089 0.6919; 0.8075 0.6987 0.6070; 0.8034 0.1936 0.6062; 0.2595 0.0935 0.5923; 0.2599 0.5945 0.5905; 0.4724 0.4762 0.5068; 0.4692 0.9775 0.5068; 0.9241 0.3716 0.4932; 0.9208 0.8729 0.4932; 0.1332 0.7546 0.4095; 0.1338 0.2556 0.4078; 0.5899 0.1554 0.3938; 0.5856 0.6503 0.3930; 0.8045 0.5402 0.3081; 0.7874 0.0295 0.3081; 0.2561 0.9351 0.2975; 0.2494 0.4122 0.2930"}}, "notes_on_the_results": {"doubts": ["Any faces with which it leaves its phase are passed over, so its faces needn't be those that it has at other thicknesses.", "The bare film that its change counts from is only metastable, 0.27 J/m² over one that has left the phase, in r²SCAN+rVV10.", "No barrier towards the lower film was calculated, so this one may only rest on a shoulder on the way there."]}, "run_times": ["a crystal's r²SCAN+rVV10 relaxation in VASP, with steps from PET-MAD, 3 runs (12 to 24 atoms): 415 to 482 s each on 16 vCPUs (AMD EPYC).", "a search of the faces with the learned potential PET-MAD, 5 runs (60 to 72 atoms): 134 to 549 s each on 16 vCPUs (AMD EPYC, Intel Xeon).", "a film's r²SCAN+rVV10 relaxation in VASP, with steps from PET-MAD, 11 runs (60 to 72 atoms): 542 to 1,349 s each on 16 vCPUs (AMD EPYC, Intel Xeon).", "relaxations with the learned potential PET-MAD, 4 runs (60 to 72 atoms): 41 to 91 s each on 8 vCPUs (AMD EPYC, Intel Xeon).", "a film's single points in VASP, in r²SCAN+rVV10, r²SCAN, PBEsol and the LDA, with Bader's charges by critic2, 2 runs (60 to 72 atoms): 1,316 to 1,400 s each on 16 vCPUs (AMD EPYC, Intel Xeon).", "a film's one-shot HSE06 single point in VASP, after one in r²SCAN+rVV10 (72 atoms): 1,541 s on 32 vCPUs (Intel Xeon).", "a crystal's single points in VASP, in r²SCAN+rVV10, r²SCAN, PBEsol and the LDA, with Bader's charges by critic2 (12 atoms): 211 s on 8 vCPUs (AMD EPYC).", "a crystal's one-shot HSE06 single point in VASP, after one in r²SCAN+rVV10, 3 runs (12 atoms): 135 to 242 s each on 8 vCPUs (AMD EPYC).", "a crystal's single points in VASP, in r²SCAN+rVV10, r²SCAN, PBEsol and the LDA, with Bader's charges by critic2, 2 runs (12 atoms): 176 to 228 s each on 16 vCPUs (AMD EPYC).", "a film's one-shot HSE06 single point in VASP, after one in r²SCAN+rVV10 (60 atoms): 1,336 s on 16 vCPUs (AMD EPYC).", "a molecule's r²SCAN+rVV10 relaxation in VASP, and its single points in the other functionals (3 atoms): 457 s on 16 vCPUs (AMD EPYC).", "a crystal's r²SCAN+rVV10 relaxation in VASP, with steps from PET-MAD, 6 runs (12 atoms): 264 to 519 s each on 8 vCPUs (AMD EPYC)."]}